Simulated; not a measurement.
{"formula": "AgPd2Rh3Se8", "space_group": "R3m", "property": "relaxed structure and formation energy", "method": {"name": "r²SCAN", "program": "dft", "known_error": "On compounds other than oxides and halides in our tests, it missed measured formation enthalpies by 0.06 eV per atom and volumes by 1.6% on average. Its competing phases and elements may have used any of our builds. Put on one zero, their energies agreed within 0.13 meV per atom in nine of ten, but about one magnetic run in fifty ended in another state."}, "notes": ["A learned potential took the relaxation's first steps, and DFT finished it. No distortion of lower symmetry was looked for, except any that an order of spins or orbitals brings, so the crystal may be unstable against one.", "The hull is built from a list of measured and predicted phases of these elements, in the same method. Most of those were relaxed by a learned potential and then loosely by DFT, which in a few left the potential's cell as it was.", "In our tests the cohesive energies of 22 transition metals missed by 0.4 eV per atom on average, and a compound carries its elements' errors in proportion.", "The states at the Fermi level are averaged over about 0.1 eV.", "A label such as Pd1 counts that element's sites, in the structure's order.", "Our list of phases has no other structure of this formula, so none was compared."], "values": {"formation_energy_eV_per_atom": -0.419, "energy_above_hull_meV_per_atom": 25, "cohesive_energy_eV_per_atom": 3.82, "band_gap_eV": 0.0, "states_at_fermi_level_per_eV_per_atom": 0.61, "unenhanced_sommerfeld_coefficient_mJ_per_K2_per_mol_of_atoms": 1.44, "density_g_per_cm3": 7.19, "volume_Å3_per_atom": 20.82, "magnetic_order": "none", "dimensions_of_bonding": 3, "is_polar": true, "nearest_neighbours_Å": {"Rh–Se": 2.47, "Pd–Se": 2.48, "Ag–Se": 2.54}, "neighbours": {"Ag": "4 Se (1 at 2.54 and 3 at 2.55 Å) [AgSe₄ tetrahedron]", "Pd1": "4 Se (3 at 2.48 and 1 at 2.51 Å) [PdSe₄ tetrahedron]", "Pd2": "6 Se (3 at 2.53 and 3 at 2.54 Å) [PdSe₆ octahedron, angles 81 to 98°]", "Rh": "6 Se at 2.47 to 2.51 Å [RhSe₆ octahedron, angles 83 to 96°]", "Se1": "3 Rh at 2.51 Å and 1 Pd at 2.51 Å", "Se2": "3 Rh at 2.48 Å and 1 Ag at 2.54 Å", "Se3": "2 Rh at 2.47 Å, 1 Pd at 2.53 Å and 1 Ag at 2.55 Å", "Se4": "2 Pd at 2.48 and 2.54 Å and 2 Rh at 2.50 Å"}, "shortest_distances_of_other_pairs_Å": {"Rh–Rh": 3.7, "Pd–Rh": 3.73}, "lowest_mixture_of_other_formulas": [{"formula": "RhSe2", "space_group": "Pnma", "share_of_atoms": 0.643, "formation_energy_eV_per_atom": -0.517, "structure_is_from": "the Materials Project"}, {"formula": "PdSe", "space_group": "P4_2/m", "share_of_atoms": 0.171, "formation_energy_eV_per_atom": -0.389, "structure_is_from": "the Materials Project"}, {"formula": "Ag2Pd3Se4", "space_group": "P2_1/c", "share_of_atoms": 0.129, "formation_energy_eV_per_atom": -0.317, "structure_is_from": "our own calculations"}, {"formula": "PdAg3", "space_group": "P4/mmm", "share_of_atoms": 0.057, "formation_energy_eV_per_atom": -0.075, "structure_is_by_analogy": true}], "energy_above_that_mixture_meV_per_atom": 25}, "structure": {"cell": {"a": 7.405, "c": 18.416}, "sites": [["Ag", "3a", 0, 0, 0], ["Pd", "3a", 0, 0, 0.2532], ["Pd", "3a", 0, 0, 0.6267], ["Rh", "9b", 0.1668, 0.8332, 0.4605], ["Se", "3a", 0, 0, 0.3894], ["Se", "3a", 0, 0, 0.862], ["Se", "9b", 0.148, 0.852, 0.7172], ["Se", "9b", 0.1809, 0.8191, 0.205]], "relaxed_in": "r²SCAN", "before_relaxation": {"source": "a calculated one from the Alexandria database", "space_group": "R3m", "cell": {"a": 7.473, "c": 18.542}, "sites": [["Ag", "3a", 0, 0, 0], ["Pd", "3a", 0, 0, 0.2524], ["Pd", "3a", 0, 0, 0.6259], ["Rh", "9b", 0.1667, 0.8333, 0.46], ["Se", "3a", 0, 0, 0.3893], ["Se", "3a", 0, 0, 0.8612], ["Se", "9b", 0.1473, 0.8527, 0.7168], ["Se", "9b", 0.1814, 0.8186, 0.2041]]}}, "notes_on_the_results": {"notes": ["Through its 4 Se, Ag shares corners with 3 Pd and 9 Rh. Through its 4 Se, Pd1 shares corners with 3 Pd (Pd–Se–Pd 119°) and 9 Rh. Through its 6 Se, Pd2 shares edges with 6 Rh, and corners with 3 Ag and 3 Pd (Pd–Se–Pd 119°). Through its 6 Se, Rh shares edges with 2 Pd and 4 Rh, and corners with 3 Ag and 3 Pd.", "The formation energy is relative to fcc Ag, fcc Pd (ferromagnetic in r²SCAN, unlike the real metal; the moments lower that metal by about 10 meV per Pd atom), fcc Rh and trigonal Se.", "No lower state came from starting with parallel or opposed spins."]}, "run_times": {"relaxation_and_ground_state": ["The learned potential PET-MAD, first guess at the structure, which DFT may not use (14 atoms): 12 s on 4 vCPUs (Intel Xeon).", "r²SCAN single point, 6 runs (14 atoms): from 16 s (3×3×3 k-mesh, spin-polarised) to 55 s (5×5×5 k-mesh, spin-polarised, light settings) on 4 vCPUs, summing to 3.4 min.", "r²SCAN single point, 4 runs: from 20 s (14 atoms, 7×7×7 k-mesh) to 57 s (28 atoms, 64 k-points, spin-polarised, light settings) on 16 vCPUs, summing to 2.5 min.", "r²SCAN relaxation, 2 runs (14 atoms, 5 steps): 18 s (5×5×5 k-mesh) and 32 s (7×7×7 k-mesh) on 16 vCPUs (AMD EPYC).", "r²SCAN single point with band energies (14 atoms, 196 k-points, bands at 101 k-points): 25 s on 16 vCPUs (AMD EPYC).", "Together these used 74 vCPU-minutes."]}}